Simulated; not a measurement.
{"formula": "KCuHfTe2S", "space_group": "Cmcm", "property": "orbital make-up of the electronic states", "method": {"name": "r²SCAN+rVV10, with Löwdin's projections of the states", "program": "our DFT code", "known_error": "In our tests on 61 crystals, our DFT code and VASP agreed within 0.05 eV on a centre and 1 point on a share nine times in ten, but another choice of orbitals often changes a share by 10 to 60% of itself, and typically moves a centre by 0.1 eV, or by 0.3 for an early metal's d and 0.7 for a metal's p."}, "notes": ["Our DFT code projects the states on free atoms' orbitals, made orthogonal by Löwdin's method, and our own script averages over energy, so counts and shares are approximate.", "A shell's centre is the mean energy of the middle 80% of its filled states, over all its element's atoms, and its marks are the means around their 10% and 90% points. Its count includes its share of the bonds, so a formally empty shell has one too.", "Energies are from the valence-band top, and states are counted down to −12 eV, or −17 for K 3p, Hf 5d, Te 5s, Te 5p and S 3p. A shell may have gaps between its marks, so its centre is a mean and needn't be a level. Weight in a distant band can pull a mark far out, and the centre too.", "The shares of the highest filled and the lowest empty state are means over any states that are degenerate with them. Those within 0.3 eV can differ, since a flatter band nearby can outweigh that state.", "The rest of the states lies in shells that aren't named, such as most elements' outer s, or in no orbital, as between the atoms. Most metals' empty p shells aren't projected on, so their neighbours' counts and shares take in part of that weight.", "These states are calculated without spin–orbit coupling, which would split Hf 5d and Te 5p, and could mix or swap the make-up of the band edges.", "The remaining notes are on the crystal's structure and ground state.", "The ground state's two gaps alone don't show whether spin–orbit coupling has inverted the bands.", "r²SCAN+rVV10 puts Cu's and Ag's filled d levels too high, so such a compound's gap is typically 0.6 to 1.1 eV too narrow, and can close."], "values": {"filled_shells": {"K 3p": {"electrons_per_atom": 6.0, "centre_eV": -14.65, "lower_mark_eV": -14.8, "upper_mark_eV": -14.5}, "Cu 3d": {"electrons_per_atom": 9.7, "centre_eV": -2.77, "lower_mark_eV": -4.2, "upper_mark_eV": -1.4}, "Hf 5d": {"electrons_per_atom": 2.8, "centre_eV": null, "lower_mark_eV": null, "upper_mark_eV": -1.5}, "Te 5s": {"electrons_per_atom": 1.8, "centre_eV": -11.46, "lower_mark_eV": -11.9, "upper_mark_eV": -8.6}, "Te 5p": {"electrons_per_atom": 4.7, "centre_eV": -2.93, "lower_mark_eV": -4.8, "upper_mark_eV": -1.1}, "S 3p": {"electrons_per_atom": 4.9, "centre_eV": -4.14, "lower_mark_eV": -5.8, "upper_mark_eV": -1.3}}, "shares_within_0.3_eV_of_the_valence_band_top_percent": {"Te 5p": 51, "Cu 3d": 22, "S 3p": 20, "Hf 5d": 5, "the rest": 2}, "shares_within_0.3_eV_of_the_conduction_band_bottom_percent": {"Hf 5d": 72, "Te 5p": 14, "Cu 3d": 3, "S 3p": 1, "Te 5s": 1, "the rest": 9}, "shares_of_the_highest_filled_state_percent": {"Te 5p": 57, "S 3p": 22, "Cu 3d": 20, "the rest": 1}, "shares_of_the_lowest_empty_state_percent": {"Hf 5d": 77, "Te 5p": 7, "Cu 3d": 3, "S 3p": 1, "the rest": 12}}, "structure": {"cell": {"a": 3.983, "b": 15.179, "c": 10.107}, "sites": [["K", "4c", 0, 0.2738, 0.25], ["Cu", "4c", 0, 0.528, 0.25], ["Hf", "4a", 0, 0, 0], ["Te", "8f", 0, 0.3669, 0.5502], ["S", "4c", 0, 0.9488, 0.25]], "relaxed_in": "r²SCAN+rVV10", "starting_structure": "a calculated one from the Open Quantum Materials Database"}, "ground_state": {"method": "r²SCAN+rVV10", "program": "our DFT code", "energy_above_hull_meV_per_atom": 28, "magnetic_order": "none"}, "notes_on_the_results": {"notes": ["Part of Hf 5d lies far down, among the s bands, which pull its lower mark down to −9.6 eV, and can pull its centre too, which comes out at −3.76 eV, so neither is given as a value.", "The highest energy at which K 3p holds most of the states is −14.51 eV, and the next band begins 0.25 eV above that."]}, "run_times": {"this_property": ["Our DFT code, r²SCAN+rVV10 single point with density of states (12 atoms, 192 k-points, 1,350-point k-mesh for the density of states): 32 s on 16 vCPUs (AMD EPYC)."]}}